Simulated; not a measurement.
{"formula": "TlFe3(SO4)2(OH)6", "space_group": "R-3m", "property": "orbital make-up of the electronic states", "method": {"name": "r²SCAN+U (U = 2.5 eV on Fe), with Löwdin's projections of the states", "program": "our DFT code", "known_error": "In our tests on eleven compounds of Cr to Ni, VASP's U, which acts on other orbitals than our DFT code's, gave the d states 1 to 9 points more of the valence edge, in one made the lowest empty state another band's, and moved the d states' centre up by up to 0.4 eV and the anion's p down by up to 0.6 in the five where those were compared, while another choice of orbitals often changes a share by 10 to 60% of itself."}, "notes": ["Our DFT code projects the states on free atoms' orbitals, made orthogonal by Löwdin's method, and our own script averages over energy, so counts and shares are approximate.", "A shell's centre is the mean energy of the middle 80% of its filled states, over all its element's atoms, and its marks are the means around their 10% and 90% points. Its count includes its share of the bonds, so a formally empty shell has one too.", "What a shell has below the lowest energy that is counted, as in the 2s bands of N, O and F, is left out, so its count can be short.", "Energies are from the valence-band top, and states are counted down to −12 eV, or −17 for Tl 6s. A shell may have gaps between its marks, so its centre is a mean and needn't be a level. Weight in a distant band can pull a mark far out, and the centre too.", "The U lowers the filled states of the shell that it acts on and raises the empty ones, so these figures depend on its size.", "The shares of the highest filled and the lowest empty state are means over any states that are degenerate with them. Those within 0.3 eV can differ, since a flatter band nearby can outweigh that state.", "The rest of the states lies in shells that aren't named, such as most elements' outer s, or in no orbital, as between the atoms. Most metals' empty p shells aren't projected on, so their neighbours' counts and shares take in part of that weight.", "These states are calculated without spin–orbit coupling, which would split Tl 6p.", "The remaining notes are on the crystal's structure and ground state.", "In our tests on oxides, the gap in r²SCAN with a U missed measured ones by 0.5 eV on average, and was about as often too wide as too narrow.", "r²SCAN+U can choose the wrong magnetic order, or give one to a crystal that really has none."], "caution": "The crystal's structure or ground state is in some doubt; see the notes after the results.", "values": {"filled_shells": {"Tl 6s": {"electrons_per_atom": 1.9, "centre_eV": -2.0, "lower_mark_eV": -4.9, "upper_mark_eV": -0.2}, "Tl 6p": {"electrons_per_atom": 0.5, "centre_eV": -3.94, "lower_mark_eV": -8.5, "upper_mark_eV": -1.7}, "Fe 3d": {"electrons_per_atom": 5.6, "centre_eV": -6.31, "lower_mark_eV": -8.0, "upper_mark_eV": -2.4}, "H 1s": {"electrons_per_atom": 0.3, "centre_eV": -6.46, "lower_mark_eV": -8.0, "upper_mark_eV": -4.6}, "S 3p": {"electrons_per_atom": 1.2, "centre_eV": -7.04, "lower_mark_eV": -8.2, "upper_mark_eV": -4.1}, "O 2p": {"electrons_per_atom": 5.0, "centre_eV": -3.78, "lower_mark_eV": -7.6, "upper_mark_eV": -1.3}}, "shares_within_0.3_eV_of_the_valence_band_top_percent": {"O 2p": 52, "Tl 6s": 42, "Fe 3d": 4, "the rest": 2}, "shares_within_0.3_eV_of_the_conduction_band_bottom_percent": {"Fe 3d": 92, "O 2p": 6, "the rest": 1}, "shares_of_the_highest_filled_state_percent": {"O 2p": 57, "Tl 6s": 40, "Fe 3d": 1, "the rest": 1}, "shares_of_the_lowest_empty_state_percent": {"Fe 3d": 94, "O 2p": 3, "H 1s": 1, "the rest": 1}, "other_spins_edge_below_the_valence_band_top_eV": 0.09, "other_spins_edge_above_the_conduction_band_bottom_eV": 0.19, "top_and_bottom_have_opposite_spins": false}, "structure": {"cell": {"a": 7.365, "c": 17.638}, "sites": [["Tl", "3a", 0, 0, 0], ["Fe", "9d", 0.5, 0, 0.5], ["H", "18h", 0.1382, 0.8618, 0.5557], ["S", "6c", 0, 0, 0.3053], ["O", "6c", 0, 0, 0.3882], ["O", "18h", 0.1097, 0.8903, 0.7235], ["O", "18h", 0.1281, 0.8719, 0.1373]], "relaxed_in": "r²SCAN+U (U = 2.5 eV on Fe)", "starting_structure": "a measured one from the Crystallography Open Database"}, "ground_state": {"method": "r²SCAN+U", "program": "our DFT code", "energy_above_hull_meV_per_atom": 0, "magnetic_order": "ferrimagnetic", "kind_of_order_is_decided_in_this_method": false}, "notes_on_the_results": {"notes": ["The remaining notes are on the crystal's structure and ground state.", "The crystal's relaxation began in space group R32 with 26 atoms in the primitive cell, and ended within 0.03 Å of the higher symmetry of space group R-3m.", "The magnetic order is undecided, since the lowest states are too close to rank with confidence.", "The gap depends on the order: in r²SCAN+U and on the same k-points, another state, with opposed spins and no net moment, has a gap that is 0.17 eV wider.", "A non-collinear magnetic order, of which none was calculated, is likely to be lower.", "In its magnetic order, a distortion shifts atoms by up to 0.01 Å, which is averaged out in the structure that is given."]}, "run_times": {"this_property": ["Our DFT code, r²SCAN+U single point with density of states (26 atoms, 5×5×5 k-mesh, 10×10×10 k-mesh for the density of states, spin-polarised): 96 s on 16 vCPUs (AMD EPYC)."]}}